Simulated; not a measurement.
{"formula": "Pd5PtCu2", "space_group": "Pbam", "property": "orbital make-up of the electronic states", "method": {"name": "r²SCAN, with Löwdin's projections of the states", "program": "our DFT code", "known_error": "In our tests on 61 crystals, our DFT code and VASP agreed within 0.05 eV on a centre and 1 point on a share nine times in ten, but another choice of orbitals often changes a share by 10 to 60% of itself, and typically moves a centre by 0.1 eV, or by 0.3 for an early metal's d and 0.7 for a metal's p."}, "notes": ["Our DFT code projects the states on free atoms' orbitals, made orthogonal by Löwdin's method, and our own script averages over energy, so counts and shares are approximate.", "A shell's centre is the mean energy of the middle 80% of its filled states, over all its element's atoms, and its marks are the means around their 10% and 90% points. Its count includes its share of the bonds, so a formally empty shell has one too.", "Energies are from the Fermi level, and states are counted down to −12 eV. A shell may have gaps between its marks, so its centre is a mean and needn't be a level. Weight in a distant band can pull a mark far out, and the centre too.", "Densities of states are of both spins, and are converged to about 5%, except beside narrow peaks and in dips. Those at the Fermi level are averaged over about 0.1 eV, so beside a steep edge they take in its tail.", "The rest of the states lies in shells that aren't named, such as most elements' outer s, or in no orbital, as between the atoms. Most metals' empty p shells aren't projected on, so their neighbours' counts and shares take in part of that weight.", "These states are calculated without spin–orbit coupling, which would split Pt 5d."], "values": {"filled_shells": {"Pd 4d": {"electrons_per_atom": 9.3, "centre_eV": -2.74, "lower_mark_eV": -4.9, "upper_mark_eV": -0.7}, "Pt 5d": {"electrons_per_atom": 9.0, "centre_eV": -3.08, "lower_mark_eV": -5.2, "upper_mark_eV": -0.6}, "Cu 3d": {"electrons_per_atom": 9.8, "centre_eV": -2.1, "lower_mark_eV": -3.8, "upper_mark_eV": -0.8}}, "states_at_the_fermi_level_per_eV_per_atom": 1.01, "mean_states_per_eV_per_atom_in_ranges_from_the_fermi_level": {"−1.5 to 0 eV": 1.73, "−0.3 to 0 eV": 0.95, "0 to 0.3 eV": 0.8, "0 to 1.5 eV": 0.42}, "shares_at_the_fermi_level_percent": {"Pd 4d": 71, "Pt 5d": 16, "Cu 3d": 4, "the rest": 10}, "states_at_the_fermi_level_per_eV_per_atom_of_its_element": {"Pd 4d": 1.14, "Pt 5d": 1.28, "Cu 3d": 0.16}}, "structure": {"cell": {"a": 5.429, "b": 10.849, "c": 3.848}, "sites": [["Pd", "2a", 0, 0, 0], ["Pd", "4g", 0.0048, 0.2503, 0], ["Pd", "4h", 0.2471, 0.6247, 0.5], ["Pt", "2c", 0, 0.5, 0], ["Cu", "4h", 0.2482, 0.8753, 0.5]], "relaxed_in": "r²SCAN", "starting_structure": "a calculated one from the Alexandria database"}, "ground_state": {"method": "r²SCAN", "program": "our DFT code", "energy_above_hull_meV_per_atom": 2, "magnetic_order": "none"}, "notes_on_the_results": {"notes": ["Within 1.5 eV of the Fermi level the density of states, per eV and atom and averaged over about 0.1 eV, is highest (2.85) at −0.70 eV. Within 1.5 eV of the Fermi level it is lowest (0.22) at the upper end of that range."]}, "run_times": {"this_property": ["Our DFT code, r²SCAN single point with density of states (16 atoms, 252 k-points, 1,224-point k-mesh for the density of states): 36 s on 16 vCPUs (AMD EPYC)."]}}